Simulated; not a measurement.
{"fragment": "AlH3(N(CH3)3)", "formula": "AlC3H12N", "covered_by": "Cl*, 6 in the cell, or 6.6 a nm²", "face": "CoAl(110)", "about": "Part of a network of reactions for the thermal atomic layer deposition of CoAl on itself. The slab was cut from the crystal at rev-vdW-DF2's lattice (a = 2.839 Å), and is 6.2 Å thick, with its lowest 50% of atoms held and Al and Co outermost. It's the face that NiAl and RhAl have lowest in rev-vdW-DF2, and its surface energy is 5% above that of CoAl's own lowest, (210), at the middle of the film's range of chemical potentials. In rev-vdW-DF2's tests of this slab with Cl, CO and an adatom, a finer k-mesh than the energies' moved an energy of adsorption by up to 0.02 eV (0.8%), a wider cell (where the site was the same) by 0.006 eV (0.3%), and more held layers by 0.04 eV (1.9%), where the percentages are of those energies' mean size. The clean slab has no moment in rev-vdW-DF2, but r²SCAN+rVV10 has a magnetic state that is 41 meV an atom lower, which isn't used.", "method": "Plane-wave PAW DFT in our DFT code. rev-vdW-DF2 made the structures and vibrations, from starts that learned potentials proposed, and r²SCAN+rVV10, optB88-vdW and RPBE are single points on those structures. optB88-vdW is close kin to rev-vdW-DF2, so their agreement shows little. RPBE has no dispersion, so it binds large fragments too weakly, to the slab and to each other. A star marks what is adsorbed. Energies are electronic, with no zero-point energy unless they say so. PET-MAD ran with D3 dispersion. The slab is Al32Co32, with its lowest 32 atoms held, in a cell of 0.91 nm² by 25 Å, with a dipole correction. Its k-mesh is 2×2 shifted for structures and 3×3 shifted for energies, which are extrapolated from a Gaussian smearing of 0.2 eV. Each energy had a search for lower electronic states. rev-vdW-DF2's also tested for a magnet, and the other methods have spin only where it found one. In a bond or a structure the slab's atoms are marked (s) and the layer's (l), and z is from the slab's highest atom under the layer alone. Atoms count as bonded within 1.22 times the sum of their covalent radii plus 0.1 Å, and hollows of different stacking aren't told apart. Wavenumbers are with the slab held still, so by the reduced mass the stretch of a bond to one of its atoms is too low, by up to about half where that atom is much the lighter. The layer is held still too, so the stretch of a heavy atom's bond to one of its light atoms can be several times too low. The layer's copies are spectators, and whatever the equation names is added to them. Every structure has that same count, which stay whole on the slab but are arranged anew, and its energy is taken against the layer alone, as its own search arranged it, which needn't be the lowest way. What is added can squeeze the spectators into the rest of a small cell, which can cost more than on a wide face at this coverage. Only a metal atom that is added, bare or in a complex, may bond to spectators, and not if one of its ligands is their like. Any other bond to one counts as another species, and so as another step. Whether such a layer would form, or last at a process's temperature, isn't tested here.", "the_layer_alone_in_rev-vdW-DF2": {"copies_by_their_bonds": {"Cl to 2 Al and 1 Co": 2, "Cl to 1 Al and 2 Co": 2, "Cl to 1 Al and 1 Co": 2}}, "known_errors": ["Against 9 binding energies of H, O and small molecules on Ru, Rh and Ir, derived from measurements, the mean absolute error was 0.33 eV (29% of the mean size) in rev-vdW-DF2, 0.49 (43%) in r²SCAN+rVV10, 0.33 (29%) in optB88-vdW and 0.29 (25%) in RPBE. In rev-vdW-DF2, all of them were too strong. RPBE's error is mostly that of NH₃ and two alkanes, which it binds too weakly or not at all. In rev-vdW-DF2, 7 differences between them of over 0.2 eV (0.61 on average) were 25% off, and 100% had the right sign. So rev-vdW-DF2 missed our pass mark (0.2 eV and 25%, with differences under 50% off and 85% right in sign). Trends between faces are barely tested. No measured case had a halogen, a precursor or a large ligand, or was on Mo or a compound.", "In all 26 whole reactions that were checked against tabulated enthalpies (of metal halides, carbonyls and RuO₄), all four methods put the way from the gaseous precursor to the film too far uphill, by a mean 1.6 to 1.9 eV a molecule (47% to 57% of the mean size). Their spread doesn't show this error, and how it's shared among the steps is unknown.", "That check is of clean faces. Among spectators only two values were checked, water's binding among O on Ru and CO's barrier to burning among O on Rh (with 0.44 of a layer, against the measured 0.5), and the mean absolute error was 0.18 eV (20% of the mean size) in rev-vdW-DF2, 0.33 (37%) in r²SCAN+rVV10, 0.18 (21%) in optB88-vdW and 0.27 (30%) in RPBE. These are too few for a pass.", "A lower arrangement may exist. A fragment that is no step's reactant has seldom had such a start.", "Of 161 random states and tops on covered faces, a search twice as long from another seed found one lower by over 0.1 eV for 29 (18%), by 1.12 eV at most, and only a higher one for 25. It found one for 1 of the 2 that had none.", "In 14 random cases with no spin in the narrower cells, VASP's r²SCAN+rVV10 gave the saddles' heights over their two ends within 0.008 eV of this program's on average (1.0% of their mean size), and 0.04 eV at worst."], "search": "The learned potential PET-MAD relaxed 56 starts, and then 32 changes to the lowest. The starts brought the free molecule down onto the layer or into a hole in it, or took its poses from the clean face, so a lower form may lie behind a barrier. Some were set aside, as it broke up (1 start). Another learned potential relaxed the lowest again. DFT relaxed 5 of the proposed structures. The given state is from one that was taken from the path of a step.", "reaction": "AlH3(N(CH3)3)(g) → AlH3(N(CH3)3)*", "its_energy_eV": {"covered": {"rev-vdW-DF2": -2.75, "r²SCAN+rVV10": -3.08, "optB88-vdW": -2.74, "RPBE": -1.54, "range": "1.54 eV, 61% of their mean size (0.34 eV without RPBE)", "signs": "agree"}, "clean": {"rev-vdW-DF2": -3.44, "r²SCAN+rVV10": -3.92, "optB88-vdW": -3.29, "RPBE": -2.48}}, "rise_from_the_clean_face_eV": {"rev-vdW-DF2": 0.69, "r²SCAN+rVV10": 0.84, "optB88-vdW": 0.56, "RPBE": 0.94, "range": "0.38 eV, 50% of their mean size (0.28 eV without RPBE)", "signs": "agree"}, "entrance": "PET-MAD pressed the molecule through the layer onto the slab and lifted it off in several ways, and DFT relaxed only the highest point of the lowest one or two, with the height of its centre held and springs that keep its bonds from stretching far, which can raise it. A point whose layer then moved by over 0.8 Å is passed over, so the easiest way in may be lower. It lay 3.4 Å from the slab, and at -0.40 eV against the free molecule in rev-vdW-DF2. So no clear barrier over the gas was seen, but the potential may hide one further in.", "in_rev-vdW-DF2": {"bonded": "Al to 2 Al and 2 Co; H to 1 Co (×2); H to 1 Al; Al to a spectator's Cl", "bonded_on_the_clean_face": "Al to 2 Al and 2 Co; H to 1 Co (×2)", "bonds_to_the_slab_Å": {"Al1–Co(s)": [2.46, 2.47], "Al1–Al(s)": [2.66, 2.9], "H15–Co(s)": [1.56], "H16–Co(s)": [1.56], "H17–Al(s)": [1.7]}, "own_bonds_Å": {"Al1–N6": 2.1, "C2–N6": 1.49, "N6–C7": 1.49, "N6–C11": 1.49, "Al1–H15": 1.83, "Al1–H16": 1.81, "Al1–H17": 1.77}, "bader_charge_e": 0.5, "bader_charges_e": {"Al1": 2.24, "C2": 0.28, "N6": -1.11, "C7": 0.28, "C11": 0.27}, "work_function_eV": {"the_layer_alone": 5.31, "with_it": 3.71}, "wavenumbers_cm-1": "46 53 100 152 170 217 241 282 282 317 343 356 420 427 428 438 512 664 798 965 971 1011 1033 1084 1085 1090 1203 1216 1217 1222 1391 1392 1427 1427 1432 1438 1455 1456 1466 1552 1641 1662 2929 2932 2938 3006 3016 3024 3053 3062 3071", "to_the_nearest_spectators_Å": ["Al1–Cl(l) 2.34", "H16–Cl(l) 2.75", "H3–Cl(l) 2.87"], "structure_Å": "Al1 0.00 0.00 1.84; C2 -1.94 0.92 3.93; H3 -2.71 0.36 3.39; H4 -1.88 1.93 3.49; H5 -2.22 1.00 4.99; N6 -0.63 0.23 3.82; C7 -0.78 -1.10 4.50; H8 -1.11 -0.94 5.54; H9 -1.53 -1.69 3.96; H10 0.17 -1.64 4.48; C11 0.39 1.05 4.53; H12 1.36 0.54 4.51; H13 0.48 2.02 4.03; H14 0.08 1.21 5.58; H15 1.10 1.39 1.35; H16 -1.03 -1.40 1.33; H17 -1.35 1.11 1.62; Al(s) -1.50 1.09 -0.07; Al(s) 1.86 -1.35 0.06; Co(s) 1.06 1.00 -0.16; Co(s) -0.64 -1.26 -0.17; Cl(l) 1.82 -1.27 2.59; Cl(l) -1.29 -4.08 1.85; Cl(l) -4.75 1.65 1.84"}, "doubts": ["Some of these results are doubtful; see the notes after them."], "notes_on_the_results": {"doubts": ["On PET-MAD 21 of 112 starts of AlH3(N(CH3)3)* on the clean face broke up, so it may split as it lands. Its state is only the lowest that stayed whole."]}, "run_times": ["a search for a fragment's layers with the learned potential PET-MAD (80 atoms): 1,915 s on 16 vCPUs (AMD EPYC).", "anneals by molecular dynamics, and relaxations with a learned potential, and not DFT (70 atoms): 101 s on one shared H100.", "relaxations with a learned potential, and not DFT, 2 runs (70 to 87 atoms): 1 to 2 s each on one shared H100.", "rev-vdW-DF2 relaxation of a slab in our DFT code, 10 runs (70 to 87 atoms): 32 to 275 s each on 16 vCPUs (AMD EPYC, Intel Xeon).", "rev-vdW-DF2 single point on a slab in our DFT code, with a search for lower electronic states, 7 runs (70 to 87 atoms): 17 to 1,520 s each on 16 vCPUs (AMD EPYC, Intel Xeon).", "a search for a fragment's poses with the learned potential PET-MAD (81 atoms): 1,030 s on 16 vCPUs (AMD EPYC).", "a search for a fragment's poses among spectators with the learned potential PET-MAD (87 atoms): 612 s on 16 vCPUs (AMD EPYC).", "r²SCAN+rVV10 single point on a slab in our DFT code, with a search for lower electronic states, 4 runs (70 to 87 atoms): 125 to 323 s each on 16 vCPUs (AMD EPYC, Intel Xeon).", "optB88-vdW single point on a slab in our DFT code, with a search for lower electronic states, 4 runs (70 to 87 atoms): 34 to 108 s each on 16 vCPUs (AMD EPYC, Intel Xeon).", "RPBE single point on a slab in our DFT code, with a search for lower electronic states, 4 runs (70 to 87 atoms): 23 to 44 s each on 16 vCPUs (AMD EPYC).", "rev-vdW-DF2 force constants of an adsorbate by finite differences in our DFT code, 3 runs (87 atoms): 474 to 516 s each on 16 vCPUs (AMD EPYC, Intel Xeon).", "rev-vdW-DF2 relaxation with a molecule's height held in our DFT code, with the learned potential PET-MAD choosing the steps, 2 runs (87 atoms): 52 to 213 s each on 16 vCPUs (AMD EPYC, Intel Xeon)."]}